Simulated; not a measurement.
{"formula": "NbRu3", "space_group": "Pm-3m", "property": "electron–phonon coupling and superconductivity", "method": {"name": "Harmonic phonons and their coupling to the electrons by linear response in r²SCAN, without spin–orbit coupling, and then the isotropic Eliashberg equations, with an assumed μ* of 0.13, the conventional value (arXiv:cond-mat/9604124), which we take at the phonons' root mean square energy", "program": "dft", "known_error": "In our tests on 39 superconductors it gave 0.3 to 5.5 times the measured transition temperature, and typically 1.3 times, on 20 its λ was typically 1.5 times the value inferred from experiment, and a few metals that hardly superconduct, or don't, got transitions of up to 12 K."}, "notes": ["The mesh of phonons stands for a supercell 12 Å wide. The electrons' smearing of 0.4 eV, with which the phonons were calculated, can hide a weak charge-density wave.", "Our own script gets the gap at 0 K, which is Δ and not 2Δ, from the isotropic transition by Mitrović's fit, the coherence length from that gap, and the penetration depth from λ and the plasma energy, as means over directions for a crystal without defects."], "values": {"electron_phonon_coupling_lambda": 0.81, "lambda_by_the_element_that_moves": {"Nb": 0.21, "Ru": 0.6}, "three_lowest_branches_share_of_lambda_percent": 34, "most_strongly_coupled_share_of_the_zone_that_gives_half_of_lambda_percent": 48, "superconducting_temperature_K": 7.6, "superconducting_temperature_at_other_mu_star_K": {"0.10": 9.6, "0.16": 5.7}, "superconducting_temperature_anisotropic_K": 8.2, "superconducting_temperature_by_mcmillans_formula_K": 7.8, "superconducting_temperature_by_allen_and_dynes_formula_K": 8.1, "superconducting_gap_meV": 1.2, "gap_spread_percent": 58, "london_penetration_depth_nm": 33, "coherence_length_nm": 59, "sommerfeld_coefficient_with_phonon_enhancement_mJ_per_K2_per_mol_of_formula_units": 17, "states_of_both_spins_at_fermi_level_per_eV_per_atom": 0.99, "plasma_energy_eV": 8.1, "root_mean_square_fermi_speed_1e6_m_per_s": 0.61, "coupling_weighted_logarithmic_mean_phonon_energy_meV": 17, "coupling_weighted_root_mean_square_phonon_energy_meV": 18, "lambda_times_mean_square_phonon_energy_meV2": 270, "phonon_energy_below_which_half_of_lambda_lies_meV": 17, "highest_phonon_energy_meV": 26}, "measured": ["Measured: superconducting temperature 16 K (cubic, synthesised at 10 GPa, 1350 C)."], "structure": {"cell": {"a": 3.872}, "sites": [["Nb", "1a", 0, 0, 0], ["Ru", "3c", 0, 0.5, 0.5]], "relaxed_in": "r²SCAN", "starting_structure": "a calculated one from the Materials Project"}, "ground_state": {"method": "r²SCAN", "program": "dft", "energy_above_hull_meV_per_atom": 25, "magnetic_order": "none"}, "notes_on_the_results": {"notes": ["The anisotropic transition temperature is from equations that let the gap vary over the Fermi surface, and follow the density of states away from the Fermi level. At a quarter of that temperature, the middle 90% of the states at the Fermi level have gaps of 0.80 to 1.52 meV, a spread of 58% of their mean.", "With an eighth of the points on the mesh for the Fermi surface, λ comes out within 1%, and the transition within 0.1 K. The full mesh's density of states is within 3% of the converged one. The phonons' own mesh wasn't refined. The phonons were calculated directly at none of the wavevectors that would double the primitive cell, so an instability there could be missed."]}, "run_times": {"this_property": ["r²SCAN single point (4 atoms, 256 k-points): 2 s on 4 vCPUs (Intel Xeon).", "r²SCAN relaxation, 2 runs (4 atoms): 9 s (686 k-points, 4 steps) and 11 s (3,456 k-points, 2 steps) on 4 vCPUs.", "r²SCAN DFPT electron–phonon coupling with its ground state, Boltzmann resistivity and Eliashberg equations (4 atoms, 9×9×9 k-mesh, 3×3×3 q-mesh, 26×26×26 fine k- and q-mesh): 12 min on 16 vCPUs (AMD EPYC).", "Together these used 3.3 vCPU-hours."]}}